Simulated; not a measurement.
{"formula": "MgTi2Ir2", "space_group": "P4/mbm", "property": "plasma frequency and Fermi velocity", "method": {"name": "r²SCAN", "program": "The DFT code and BoltzTraP2 26.3.1", "known_error": "In our tests on 28 metals, its plasma frequencies missed the measured ones by 13% in the median and were mostly too high, most of all in the magnets Fe and FeSn, at 1.7 and 2.6 times the measured."}, "notes": ["BoltzTraP2 interpolated the bands from 330 irreducible k-points. The sums over the Fermi surface are at 300 K, without spin–orbit coupling. The plasma frequency is Drude's, unscreened. All electrons are taken to have one mean free path λ, which isn't calculated. Correlations that make electrons heavier are left out."], "structure": {"cell": {"a": 7.458, "c": 2.939}, "sites": [["Mg", "2a", 0, 0, 0], ["Ti", "4h", 0.1532, 0.6532, 0.5], ["Ir", "4g", 0.3579, 0.8579, 0]], "relaxed_in": "r²SCAN", "starting_structure": "a calculated one from the Alexandria database"}, "values": {"plasma_frequency_eV": 4.15, "rms_fermi_velocity_1e5_m_per_s": 4.24, "resistivity_times_mean_free_path_1e-16_ohm_m2": 13.4, "lowest_plasma_frequency_eV": 3.69, "highest_plasma_frequency_eV": 4.35, "resistivity_times_mean_free_path_along_best_axis_1e-16_ohm_m2": 12.7, "resistivity_times_mean_free_path_along_worst_axis_1e-16_ohm_m2": 15.0}, "ground_state": {"method": "r²SCAN", "program": "dft", "energy_above_hull_meV_per_atom": 32, "magnetic_order": "none"}, "notes_on_the_results": {"notes": ["The plasma frequency is 4.35 eV in the ab plane and 3.69 along c, with a root mean square of 4.15. On their own k-mesh, these sums have 0.60 states per eV and atom at the Fermi level.", "The resistivity times λ is 12.7 × 10⁻¹⁶ Ω m² in the ab plane and 15.0 along c, with a harmonic mean of 13.4."]}, "run_times": {"this_property": ["r²SCAN single point with band energies (10 atoms, 288 k-points, bands at 60 k-points): 16 s on 4 vCPUs (AMD EPYC).", "r²SCAN single point with band energies, 4 runs (10 atoms, 288 k-points): from 8 s (bands at 140 k-points) to 11 s (bands at 330 k-points) on 16 vCPUs (AMD EPYC), summing to 38 s.", "BoltzTraP2, band interpolation and Boltzmann transport, 3 runs (10 atoms): from 3 s (9 bands, 140 irreducible k-points) to 4 s (9 bands, 330 irreducible k-points) on 4 vCPUs (AMD EPYC), summing to 11 s.", "Together these used 12 vCPU-minutes."]}}